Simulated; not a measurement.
{"formula": "Am(NO3)(SO4)·3H2O", "space_group": "P2_1/m", "property": "electric field gradients and quadrupole couplings", "method": {"name": "r²SCAN+rVV10", "program": "dft", "known_error": "In our tests on 74 crystals, none a known magnet or with a U, 83 quadrupole couplings lay typically 10% from the measured ones, but small ones can be far off, and in four salts with nearly degenerate d orbitals Fe's Mössbauer splittings were mostly 1.6 to 3 times too large."}, "notes": ["The gradients are for atoms at rest. Vzz is the tensor's principal value of largest size. A coupling is the size of eQVzz/h, for the isotope's tabulated quadrupole moment Q (Stone, IAEA, INDC(NDS)-0833, 2021). A site's number counts its element's sites in the structure's order.", "Spin–orbit coupling is left out, which can move the gradients at and beside Am. In our tests it moved some heavy elements' by next to nothing, and Bi's in Bi₂Se₃ by over half.", "The gradients are those of the magnetic state, whose order, uneven filling of the orbitals or slight distortion can give a site a gradient or an asymmetry that the structure's symmetry forbids. Where it makes a site's atoms differ, the largest is given. An NQR line leaves out the hyperfine field of that order, which would split it.", "Our tests had no ²H, and no ¹⁴N in a molecule. Where water or a CH₃, NH₃ or NH₄ group turns, a measured coupling is an average, and can be far smaller.", "The remaining notes are on the crystal's structure and ground state.", "Nearly all the compounds of Am from which the hull is built are copies of like elements' compounds, so a missing competing phase is likelier than usual.", "A partly filled 5f shell has several states in r²SCAN, and a calculation can end in one that is up to 0.1 eV per atom above the lowest, with another gap and another ranking of the magnetic orders. In our tests against measurement, r²SCAN bound trivalent americium too weakly, by about 0.8 eV for each Am atom, and tetravalent by 0.4. So it can make americium divalent where it really isn't.", "The ground state's moments on americium are the spins alone, without the orbital moments that spin–orbit coupling brings. In trivalent americium, the usual kind, the orbital moment cancels the spin, so americium may really have no moment.", "r²SCAN puts the filled 5f levels of americium too high and the empty ones too low, so the real gap may be much wider than r²SCAN's, as it was by 1.5 to 2 eV in our tests of three dioxides.", "With spin–orbit coupling a gap in r²SCAN+rVV10 is usually too narrow, so it needn't be nearer the real one than the gap without.", "r²SCAN+rVV10 can choose the wrong magnetic order, or give one to a crystal that really has none."], "caution": "Some of these results are doubtful; see the notes after them.", "structure": {"cell": {"a": 6.074, "b": 6.972, "c": 8.869, "beta": 93.73}, "sites": [["N", "2e", 0.1761, 0.25, 0.0226], ["H", "4f", 0.0289, 0.0497, 0.2722], ["H", "4f", 0.1066, 0.5864, 0.4048], ["H", "4f", 0.2792, 0.6367, 0.0553], ["Am", "2e", 0.3417, 0.25, 0.7119], ["S", "2e", 0.5013, 0.25, 0.3803], ["O", "2e", 0.0798, 0.25, 0.1402], ["O", "2e", 0.2783, 0.25, 0.4409], ["O", "2e", 0.6805, 0.25, 0.8849], ["O", "2e", 0.6592, 0.25, 0.5165], ["O", "4f", 0.0208, 0.0493, 0.6609], ["O", "4f", 0.2259, 0.0958, 0.9581], ["O", "4f", 0.4726, 0.5784, 0.7136]], "relaxed_in": "r²SCAN+rVV10", "starting_structure": "a guess, made by putting other elements into another crystal's structure, with its cell estimated from like compounds, by learned potentials and a fit to DFT's volumes"}, "values": {"sites": {"N": {"Vzz_1e21_V_per_m2": -0.69, "asymmetry": 0.33, "Vzz_axis": "at 85° to its shortest bond (to O)", "isotope": "14N", "quadrupole_coupling_size_MHz": 0.342, "highest_NQR_line_MHz": 0.285}, "H1": {"Vzz_1e21_V_per_m2": 3.84, "asymmetry": 0.13, "isotope": "2H", "quadrupole_coupling_size_MHz": 0.266, "highest_NQR_line_MHz": 0.208}, "H2": {"Vzz_1e21_V_per_m2": 3.76, "asymmetry": 0.14, "isotope": "2H", "quadrupole_coupling_size_MHz": 0.26, "highest_NQR_line_MHz": 0.204}, "H3": {"Vzz_1e21_V_per_m2": 3.74, "asymmetry": 0.12, "isotope": "2H", "quadrupole_coupling_size_MHz": 0.259, "highest_NQR_line_MHz": 0.202}, "Am": {"Vzz_1e21_V_per_m2": null}, "S": {"Vzz_1e21_V_per_m2": 0.58, "asymmetry": 0.64, "isotope": "33S", "quadrupole_coupling_size_MHz": 0.978, "highest_NQR_line_MHz": 0.521}, "O1": {"Vzz_1e21_V_per_m2": 20.5, "asymmetry": 0.89, "isotope": "17O", "quadrupole_coupling_size_MHz": 12.7, "highest_NQR_line_MHz": 3.42}, "O2": {"Vzz_1e21_V_per_m2": 12.8, "asymmetry": 0.01, "isotope": "17O", "quadrupole_coupling_size_MHz": 7.92, "highest_NQR_line_MHz": 2.38}, "O3": {"Vzz_1e21_V_per_m2": -14.3, "asymmetry": 0.77, "isotope": "17O", "quadrupole_coupling_size_MHz": 8.84, "highest_NQR_line_MHz": 2.43}, "O4": {"Vzz_1e21_V_per_m2": 13.3, "asymmetry": 0.07, "isotope": "17O", "quadrupole_coupling_size_MHz": 8.25, "highest_NQR_line_MHz": 2.47}, "O5": {"Vzz_1e21_V_per_m2": -15.1, "asymmetry": 0.67, "isotope": "17O", "quadrupole_coupling_size_MHz": 9.33, "highest_NQR_line_MHz": 2.61}, "O6": {"Vzz_1e21_V_per_m2": 21.5, "asymmetry": 0.62, "isotope": "17O", "quadrupole_coupling_size_MHz": 13.3, "highest_NQR_line_MHz": 3.75}, "O7": {"Vzz_1e21_V_per_m2": 13.7, "asymmetry": 0.07, "isotope": "17O", "quadrupole_coupling_size_MHz": 8.45, "highest_NQR_line_MHz": 2.53}}}, "ground_state": {"method": "r²SCAN+rVV10", "program": "dft", "energy_above_hull_meV_per_atom": 0, "magnetic_order": "ferromagnetic", "kind_of_order_is_decided_in_this_method": false}, "notes_on_the_results": {"notes": ["In 10²¹ V/m², Vzz comes out as +22.8 (asymmetry 0.38) at Am. That isn't given as a value, since the f shell may be partly filled, and this calculation can't be relied on for which of its orbitals are filled.", "By Löwdin's projections, N's p orbital along the axis of Vzz holds 1.15 electrons, and the two across it 0.98 each on average. These counts move charge from anions to cations, so they compare only between sites with like neighbours, and to about 0.03 electron. In our tests an imbalance of under 0.2 electron followed the gradient poorly.", "Where the asymmetry is near 1, Vzz's sign and axis say little.", "The remaining notes are on the crystal's structure and ground state.", "The magnetic order is undecided, since the lowest states are too close to rank with confidence."]}, "run_times": {"this_property": ["r²SCAN+rVV10 single point with electric field gradients (38 atoms, 120 k-points, spin-polarised): 96 s on 16 vCPUs (Intel Xeon).", "r²SCAN+rVV10 single point (38 atoms, 120 k-points, spin-polarised): 1.9 min on 16 vCPUs (Intel Xeon).", "Together these used 56 vCPU-minutes."]}}